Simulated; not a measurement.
{"formula": "Rb2VBr6", "space_group": "Immm", "property": "band gap and magnetic moments under pressure", "method": {"name": "r²SCAN+U+rVV10 (U = 1 eV on V), from cells of slightly less and more volume with the shape and atoms relaxed, at 0 K", "program": "dft", "known_error": "In our tests of r²SCAN on nine mostly stiff crystals without moments, the gap's dE/d ln V was on average 1.0 eV from the measured one and its dE/dP 7 meV per GPa, though a soft crystal's error per GPa can be many times that, and those tests say nothing of a magnet's slopes."}, "notes": ["The remaining notes are on the crystal's structure and ground state.", "In our tests on five chlorides and bromides, the gap in r²SCAN with a U was up to 1.5 eV too narrow.", "r²SCAN+U+rVV10 can choose the wrong magnetic order, or give one to a crystal that really has none.", "A U can give moments to a compound with one d electron that really has none, as it does the metal SrVO₃, and VO₂, whose ions really pair.", "With a U, an order of the d orbitals can distort a crystal far more than it really does."], "caution": "Some of these results are doubtful; see the notes after them.", "values": {"gap_slope_with_pressure_meV_per_GPa": -55.5, "gap_slope_with_log_volume_eV": 1.0, "least_direct_gap_slope_with_log_volume_eV": 0.93, "log_moment_slope_with_log_volume": 0.11, "hydrostatic_bulk_modulus_GPa": 18.1}, "structure": {"cell": {"a": 7.223, "b": 7.27, "c": 10.515}, "sites": [["Rb", "4i", 0, 0, 0.2507], ["V", "2b", 0, 0.5, 0.5], ["Br", "4j", 0.5, 0, 0.2381], ["Br", "8n", 0.2585, 0.2415, 0]], "relaxed_in": "r²SCAN+U+rVV10 (U = 1 eV on V)", "starting_structure": "a calculated one, made by putting other elements into a structure from the Materials Project or the Crystallography Open Database and relaxing it with the learned potential PET-OMat"}, "ground_state": {"method": "r²SCAN+U+rVV10", "program": "dft", "energy_above_hull_meV_per_atom": 3, "band_gap_eV": 0.62, "magnetic_order": "ferromagnetic", "kind_of_order_is_decided_in_this_method": false}, "notes_on_the_results": {"notes": ["With 2% less and more volume (steps of 0.02 in ln V), and the shape and atoms relaxed, in the same magnetic order, the pressure changes by +0.39 and −0.34 GPa, which is a bulk modulus of 18.1 GPa. Each 1% of volume changes a by 0.31%, b by 0.33% and c by 0.36%.", "The r²SCAN+U+rVV10 gap changes by −20 meV when squeezed and by +20 meV when stretched, so dE/d ln V is 1.00 eV and dE/dP is −55.5 meV per GPa.", "The least direct gap changes by −18 meV when squeezed and by +19 meV when stretched, so its dE/d ln V is 0.93 eV and its dE/dP is −51.2 meV per GPa.", "The integral of the spin density's size, which is 0.17 μB per atom, changes by −0.25% when squeezed and by +0.21% when stretched, so d ln m/d ln V is 0.11. The net moment doesn't change.", "A slope of under 1 eV in the volume is within the method's error, so even its sign is unsure.", "The remaining notes are on the crystal's structure and ground state.", "The crystal's structure is within 0.1 Å of space group I4/mmm.", "The crystal's relaxation began in space group Fm-3m with 9 atoms in the primitive cell, and didn't keep that symmetry.", "The magnetic order is undecided, since the lowest states are too close to rank with confidence. The spins lie 7.2 Å or more apart and hardly couple, so they would be paramagnetic at all but the lowest temperatures.", "The gap depends on the order: in r²SCAN+U+rVV10 and on the same k-points, another state, with opposed spins and no net moment, has a gap that is 0.20 eV wider."]}, "run_times": {"this_property": ["r²SCAN+U+rVV10 relaxation in a fixed cell, 8 runs (9 atoms, 5×5×5 k-mesh, spin-polarised): from 9 s (3 steps) to 24 s (4 steps) on 16 vCPUs, summing to 1.9 min.", "r²SCAN+U+rVV10 single point with band energies, 3 runs (9 atoms, 5×5×5 k-mesh, bands at 38 k-points, spin-polarised): 10 to 23 s each on 16 vCPUs (Intel Xeon), summing to 54 s.", "Together these used 46 vCPU-minutes."]}}